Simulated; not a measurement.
{"formula": "MgMn2O4", "space_group": "I4_1/amd", "property": "surface energy and band edges", "of": {"face": "(0 0 1)", "terminations": ["half a plane of Mg, with Mn2O4 at 1.17 Å beneath it as cut", "half a plane of Mg, with Mn2O4 at 1.17 Å beneath it as cut"]}, "method": {"name": "r²SCAN+U (U = 1.7 eV on Mn) on a slab, with HSE06 for the band edges that are marked so", "program": "dft", "known_error": "Magnets with a gap are untested, and on ten faces of other crystals ionisation energies were on average 0.8 eV too low in r²SCAN and 0.4 eV off in HSE06, and up to 1.7 and 1.1 too low. No slab in those tests had a U."}, "notes": ["The slab was started in the crystal's magnetic order, and no other was tried at the face.", "The band edges are the crystal's own, and leave out the face's states in the gap, which either side may hold.", "The moments are sizes, for each element's outermost atoms, however deep those lie. Each is within a sphere whose radius is about 0.4 of its atom's shortest bond, so a change in that bond at the face changes the value by that alone.", "The cut leaves half of one plane on each side, and a face that ends in a whole plane can have very different values.", "The cut breaks 12.2 Mn–O (2.30 Å) and 6.1 Mg–O (1.98 Å) bonds per nm², for the two new faces together.", "The slab's two sides end in the same planes, but their atoms may lie differently, so its energy and stress are their means, and any pair of numbers has one for each.", "In the slab's middle, the orbitals that have a U started from the crystal's own filling. Near its faces they went on from a thinner slab's, which had started from that too. The free atoms were slightly shaken. The outer ions' other fillings weren't searched, and one may lie lower.", "The slab is bare and stoichiometric. A learned potential (PET-OMat) chose its cut and starting positions, from which r²SCAN+U relaxed it, with its middle held. A reconstruction may have been missed.", "The remaining notes are on the crystal's structure and ground state.", "In our tests on oxides, the gap in r²SCAN with a U missed measured ones by 0.5 eV on average, and was about as often too wide as too narrow.", "r²SCAN+U can choose the wrong magnetic order, or give one to a crystal that really has none."], "caution": "Some of these results are doubtful; see the notes after them.", "values": {"mean_surface_energy_J_per_m2": 0.85, "ionisation_energy_eV": [5.56, 5.37], "electron_affinity_eV": [3.88, 3.69], "ionisation_energy_hse06_eV": [6.33, 6.14], "electron_affinity_hse06_eV": [3.19, 2.99], "filled_surface_states_above_valence_top_eV": 0.29, "mean_tensile_surface_stress_averaged_over_directions_N_per_m": 1.3, "outer_atoms_move_out_from_slab_middle_A": [{"Mg": -0.99}, {"Mg": -1.39}], "moment_within_spheres_of_topmost_atoms_μB": [{"Mn": 3.25}, {"Mn": 3.24}], "their_moment_within_spheres_in_the_crystal_μB": [{"Mn": 3.33}, {"Mn": 3.33}]}, "structure": {"origin_choice": 2, "cell": {"a": 5.727, "c": 9.332}, "sites": [["Mg", "4a", 0, 0.75, 0.125], ["Mn", "8d", 0, 0, 0.5], ["O", "16h", 0, 0.0243, 0.2538]], "relaxed_in": "r²SCAN+U (U = 1.7 eV on Mn)", "starting_structure": "a measured one from the Crystallography Open Database", "slab": {"atoms": 140, "thickness_A": 23.3, "surface_cell": {"a": 8.07, "b": 8.13, "gamma": 90.0}}}, "ground_state": {"method": "r²SCAN+U", "program": "dft", "energy_above_hull_meV_per_atom": 0, "magnetic_order": "antiferromagnetic"}, "notes_on_the_results": {"notes": ["Relaxing forms new Mg–O bonds of 2.06 Å in place of severed ones.", "It moves Mg atoms by up to 2.0 Å, so the values are of a face that has rearranged, and may no longer end as it was cut.", "In HSE06 the crystal and the slab may have their open shells in different states, so its band edges are less sure.", "The remaining notes are on the crystal's structure and ground state.", "In its magnetic order, a distortion strains the crystal by up to 0.3%, which is averaged out in the structure that is given."]}, "run_times": {"this_property": ["The learned potential PET-OMat, first guess at the structure, which DFT may not use (14 atoms): 7 s on 4 vCPUs (Intel Xeon).", "The learned potential PET-OMat, screening and relaxations of candidate slabs, 3 runs (at most 96 atoms): from 77 s (1 face) to 5.8 min (13 faces) on 16 vCPUs, summing to 11 min.", "r²SCAN+U relaxation in a fixed cell, 14 runs (spin-polarised): from 17 s (14 atoms, 72 k-points, 5 steps) to 10 min (84 atoms, 28 k-points, cell with vacuum, 6 steps) on 16 vCPUs (AMD EPYC), summing to 48 min.", "r²SCAN+U single point, 23 runs (spin-polarised): from 15 s (28 atoms, 54 k-points) to 13 min (70 atoms, 81 k-points, cell with vacuum) on 16 vCPUs (AMD EPYC), summing to 72 min.", "r²SCAN+U single point, 2 runs (14 atoms, spin-polarised): 20 s (72 k-points) and 24 s (96 k-points) on 4 vCPUs (AMD EPYC).", "r²SCAN+U single point, 3 runs (spin-polarised, cell with vacuum): from 6.6 min (84 atoms, 60 k-points) to 66 min (140 atoms, 45 k-points) on 32 vCPUs (AMD EPYC), summing to 79 min.", "r²SCAN+U single point with band energies, 3 runs (spin-polarised, cell with vacuum): from 10 min (140 atoms, 9 k-points, bands at 20 k-points) to 13 min (84 atoms, 60 k-points, bands at 22 k-points) on 16 vCPUs (AMD EPYC), summing to 35 min.", "r²SCAN+U single point with band energies (14 atoms, 4×4×4 k-mesh, bands at 1 k-point, spin-polarised): 13 s on 4 vCPUs (AMD EPYC).", "HSE06 single point with band energies (14 atoms, 4×4×4 k-mesh, bands at 4 k-points, spin-polarised): 1.9 min on 16 vCPUs (Intel Xeon).", "HSE06 single point, 2 runs (84 atoms, spin-polarised, cell with vacuum): 69 min (4 k-points) and 1.7 h (6 k-points) on 32 vCPUs (AMD EPYC).", "HSE06 single point, unfinished (56 atoms, 8 k-points, spin-polarised, cell with vacuum): 10 h on 16 vCPUs (AMD EPYC).", "Together these used 338 vCPU-hours.", "These runs were for 6 cuts of its faces together."]}}